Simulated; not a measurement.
{"formula": "K3ErSc2Te6", "space_group": "C2/m", "property": "relaxed structure and formation energy", "method": {"name": "r²SCAN+rVV10", "program": "our DFT code"}, "notes": ["A learned potential took the relaxation's first steps, and DFT finished it. No distortion of lower symmetry was looked for, except any that an order of spins or orbitals brings, so the crystal may be unstable against one.", "The values with spin–orbit coupling rest on a further run, with no atom moved. All the others leave it out. In our tests on six compounds, our DFT code and VASP differed by 0.01 eV per atom on average in the coupling's effect on the formation energy.", "The hull is built from a list of measured and predicted phases of these elements, in the same method. Most of those were relaxed by a learned potential and then loosely by DFT, which in a few left the potential's cell as it was.", "A label such as K1 counts that element's sites, in the structure's order.", "The formation energy is relative to bcc K, hcp Er (taken without spin, though weak 5d moments would lower that metal by about 20 meV per atom in r²SCAN with 4f frozen), hcp Sc (ferromagnetic in r²SCAN+rVV10, unlike the real metal; the moments lower that metal by about 40 meV per Sc atom) and trigonal Te.", "Our list of phases has no other structure of this formula, so none was compared.", "Er is calculated as trivalent, with its 4f electrons held in the core, so their moment and levels are left out. Its PAW file is pslibrary's, regenerated with an added f projector that was set by agreement with VASP.", "Holding 4f in the core leaves false steps in formation energy from one lanthanide to the next. The energy above the hull mostly cancels these steps. A frozen 4f shell overstates the lanthanides' contraction. In our r²SCAN tests against measured cells, insulators' volumes were typically 2% too large with Pr or Nd and 1 to 2% too small with Dy to Tm, against 0.5% too large with Y, La or Lu.", "The gap in r²SCAN+rVV10 is typically 20 to 30% too narrow, by our tests.", "With spin–orbit coupling a gap in r²SCAN+rVV10 is usually too narrow, so it needn't be nearer the real one than the gap without.", "Its values with spin–orbit coupling are our DFT code's without it, plus the changes that VASP finds in r²SCAN, since our DFT code can't add it with our PAW files that hold 4f electrons in the core."], "values": {"formation_energy_eV_per_atom": -1.533, "energy_above_hull_meV_per_atom": 3, "band_gap_eV": 1.22, "gap_is_direct": false, "least_direct_gap_eV": 1.79, "density_g_per_cm3": 4.82, "volume_Å3_per_atom": 32.73, "magnetic_order_without_4f_moments": "none", "formation_energy_with_spin_orbit_eV_per_atom": -1.52, "band_gap_with_spin_orbit_eV": 0.93, "least_direct_gap_with_spin_orbit_eV": 1.5, "dimensions_of_bonding": 3, "is_polar": false, "nearest_neighbours_Å": {"Sc–Te": 2.96, "Er–Te": 3.04, "K–Te": 3.42}, "neighbours": {"K1": "6 Te (2 at 3.42 and 4 at 3.48 Å) [KTe₆ octahedron, angles 76 to 104°]", "K2": "6 Te (2 at 3.43, 2 at 3.46 and 2 at 3.48 Å) [KTe₆ octahedron, angles 76 to 104°]", "Er": "6 Te (2 at 3.04 and 4 at 3.05 Å) [ErTe₆ octahedron, angles 86 to 94°]", "Sc": "6 Te at 2.96 Å [ScTe₆ octahedron, angles 86 to 92°]", "Te1": "2 Sc at 2.96 Å, 1 Er at 3.04 Å and 3 K (1 at 3.42 and 2 at 3.46 Å)", "Te2": "2 Sc at 2.96 Å, 1 Er at 3.05 Å and 3 K (1 at 3.43 and 2 at 3.48 Å)"}, "lowest_mixture_of_other_formulas": [{"formula": "KScTe2", "space_group": "R-3m", "share_of_atoms": 0.667, "formation_energy_eV_per_atom": -1.485, "structure_is_by_analogy": true}, {"formula": "KErTe2", "space_group": "R-3m", "share_of_atoms": 0.333, "formation_energy_eV_per_atom": -1.638, "structure_is_from": "the Materials Project"}], "energy_above_that_mixture_meV_per_atom": 3}, "structure": {"cell": {"a": 7.494, "b": 12.98, "c": 8.454, "beta": 107.21}, "sites": [["K", "2a", 0, 0, 0], ["K", "4g", 0, 0.3363, 0], ["Er", "2d", 0, 0.5, 0.5], ["Sc", "4h", 0, 0.1671, 0.5], ["Te", "4i", 0.2254, 0, 0.7028], ["Te", "8j", 0.2392, 0.3289, 0.704]], "relaxed_in": "r²SCAN+rVV10", "before_relaxation": {"source": "a calculated one from the Alexandria database", "space_group": "C2/m", "cell": {"a": 7.557, "b": 13.089, "c": 8.586, "beta": 107.08}, "sites": [["K", "2a", 0, 0, 0], ["K", "4g", 0, 0.336, 0], ["Er", "2d", 0, 0.5, 0.5], ["Sc", "4h", 0, 0.1671, 0.5], ["Te", "4i", 0.2239, 0, 0.7003], ["Te", "8j", 0.2386, 0.3286, 0.7012]]}}, "notes_on_the_results": {"notes": ["Through its 6 Te, Er shares edges with 6 Sc. Through its 6 Te, Sc shares edges with 3 Er and 3 Sc. That count leaves out K.", "No moments survive from a start with parallel spins.", "The band gap is indirect, from Γ to the zone-boundary point k = (0, 1, 0). The least direct gap lies at Γ. Here k is in the reciprocal axes of the conventional cell.", "In VASP's r²SCAN, the gap with spin–orbit coupling is 0.95 eV, against 1.24 eV without it. Its band edges weren't searched for again with spin–orbit coupling, so its gap with that may be too wide."], "on_the_method": {"known_error": "On compounds with a large volume per atom in our tests, it missed measured formation enthalpies by 0.06 eV per atom and volumes by 1.7% on average. Its competing phases and elements may have used any of our builds. Put on one zero, their energies agreed within 0.13 meV per atom in nine of ten, but about one magnetic run in fifty ended in another state."}}, "run_times": {"relaxation_and_ground_state": ["The learned potential PET-OMat, first guess at the structure, which DFT may not use (12 atoms): 8 s on 4 vCPUs (AMD EPYC).", "Our DFT code, r²SCAN+rVV10 single point (12 atoms, 3×3×3 k-mesh, spin-polarised): 28 s on 4 vCPUs (Intel Xeon).", "Our DFT code, r²SCAN+rVV10 single point (12 atoms, 100 k-points): 13 s on 16 vCPUs (Intel Xeon).", "Our DFT code, r²SCAN+rVV10 relaxation (12 atoms, 3×3×3 k-mesh, 5 steps): 10 s on 16 vCPUs (Intel Xeon).", "Our DFT code, r²SCAN+rVV10 single point with band energies, 2 runs (12 atoms, 3×3×3 k-mesh): 10 s (bands at 35 k-points) and 20 s (bands at 77 k-points) on 16 vCPUs (Intel Xeon).", "Our DFT code, r²SCAN+rVV10 single point with band energies (12 atoms, 3×3×3 k-mesh, bands at 17 k-points): 24 s on 4 vCPUs (Intel Xeon)."]}}